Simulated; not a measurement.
{"formula": "LaSiTe3", "space_group": "P2_1/c", "property": "band gap", "method": {"name": "HSE06, without phonons or spin–orbit coupling, but for the values that name the coupling", "program": "dft", "known_error": "In our tests on 150 semiconductors to which it gave 1 to 4 eV, HSE06 missed the measured gap by 0.3 eV on average, and was up to about 1 eV too narrow in ionic ones."}, "notes": ["HSE06's band edges were sought on its k-mesh, at points where the ground state's bands lie at or near their edges, and where its own levels pointed to a narrower gap. So a place that symmetry doesn't fix is usually taken from those bands, and is only rough.", "The change that spin–orbit coupling makes to the gap is from HSE06 made self-consistent with it.", "In our tests on 16 gaps under 4 eV, HSE06 with the coupling was 0.2 eV narrower than measured on average, and it can be 1 eV narrower in an ionic crystal.", "Coordinates of k are in the reciprocal axes of the conventional cell."], "structure": {"cell": {"a": 7.375, "b": 8.463, "c": 12.472, "beta": 124.43}, "sites": [["La", "4e", 0.2092, 0.1228, 0.2505], ["Si", "4e", 0.1337, 0.5936, 0.0623], ["Te", "4e", 0.09, 0.1828, 0.9389], ["Te", "4e", 0.2887, 0.6892, 0.9397], ["Te", "4e", 0.4122, 0.0266, 0.777]], "relaxed_in": "r²SCAN+rVV10", "starting_structure": "a calculated one from the Alexandria database"}, "values": {"band_gap_eV": 2.03, "gap_type": "indirect", "valence_top_at": "near k = (0, 0.08, 0)", "conduction_bottom_at": "zone-boundary point k = (0.5, 0, 0)", "least_direct_gap_eV": 2.23, "least_direct_gap_at": "near k = (0.22, 0.08, −0.31)", "band_gap_with_spin_orbit_eV": 1.79, "least_direct_gap_with_spin_orbit_eV": 2.04}, "ground_state": {"method": "r²SCAN+rVV10", "program": "dft", "energy_above_hull_meV_per_atom": 1, "band_gap_eV": 1.66, "band_gap_with_spin_orbit_eV": 1.46, "magnetic_order": "none"}, "run_times": {"this_property": ["HSE06 single point with band energies (20 atoms, 18 k-points, bands at 9 k-points): 33 s on 32 vCPUs (AMD EPYC).", "HSE06 single point with band energies (20 atoms, 8 k-points, bands at 3 k-points): 31 s on 16 vCPUs (AMD EPYC).", "HSE06+SOC single point with band energies (20 atoms, 8 k-points, bands at 3 k-points): 4.0 min on 32 vCPUs (AMD EPYC).", "Together these used 2.6 vCPU-hours."]}}